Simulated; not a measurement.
{"formula": "CaMgIn4S8", "space_group": "R3m", "property": "phonon spectrum", "method": {"name": "harmonic phonons by finite displacements in r²SCAN", "program": "The DFT code for the forces and phonopy 4.13 for the interpolation, with our own scripts for the force constants and sums", "known_error": "In our tests of r²SCAN on insulators without moments, the highest optical frequency at Γ, without any longitudinal shift, was typically 1.3% from the measured one (91 crystals) and the entropy at 298 K 1.2% (62), with nine in ten within about 6 and 4%, but one soft polar mode was 30% too low."}, "notes": ["The force constants are from frozen waves at 4 distinct wavevectors, on a superlattice that is at least 15 Å across.", "The LO–TO splitting is from Born charges and ε∞ found by perturbation theory with r²SCAN.", "The optical frequencies at Γ are without the shift of the longitudinal modes.", "The sums over the modes are given whether or not the crystal survives to each temperature, and leave out anharmonicity and thermal expansion.", "An instability between the calculated wavevectors could be missed, as could a weak one to a uniform strain.", "The Debye temperature is that of a Debye spectrum with the same mean frequency, and can lie far from the usual one, which rests on the sound waves.", "The dispersion's lines are in the reciprocal axes of the conventional cell, and run from Γ up to the wave that doubles the primitive cell. A point with * is interpolated, which is least sure for the lowest branches, and can make a real mode imaginary. At ζ = 0 the longitudinal modes have their shift for that direction.", "Wavevectors q are in the reciprocal axes of the conventional cell."], "values": {"has_imaginary_modes": false, "highest_frequency_cm-1": 402, "optical_frequencies_at_gamma_cm-1": [46, 54, 54, 78, 78, 90, 98, 98, 110, 110, 118, 161, 164, 164, 176, 176, 191, 200, 200, 203, 219, 219, 224, 225, 240, 240, 248, 248, 259, 270, 270, 273, 279, 279, 322, 345, 358, 358, 377], "highest_longitudinal_frequency_at_gamma_cm-1": 378, "frequencies_at_zone_boundary_cm-1": {"q = (1/2, 0, 1/2)": [31, 32, 51, 52, 55, 80, 88, 89, 96, 99, 107, 128, 135, 142, 160, 169, 173, 178, 190, 196, 200, 201, 206, 209, 220, 225, 231, 237, 244, 251, 251, 261, 262, 267, 273, 280, 314, 327, 344, 355, 356, 399], "q = (0, 0, 3/2)": [33, 33, 47, 62, 62, 74, 74, 89, 90, 90, 100, 143, 143, 146, 169, 169, 173, 179, 194, 195, 195, 199, 199, 214, 218, 218, 227, 227, 249, 256, 256, 263, 267, 267, 270, 270, 320, 323, 353, 356, 356, 394], "q = (0, 1/2, 1)": [38, 38, 60, 64, 66, 83, 89, 100, 100, 103, 108, 109, 136, 147, 161, 168, 172, 178, 190, 192, 199, 200, 216, 220, 221, 225, 232, 239, 248, 251, 254, 259, 262, 267, 275, 290, 295, 330, 342, 348, 355, 402]}, "dispersion_cm-1": {"(ζ, 0, 0)": {"ζ = 0": [0, 0, 0, 46, 54, 54, 78, 78, 90, 98, 100, 110, 111, 118, 161, 164, 164, 175, 176, 191, 200, 203, 217, 219, 224, 225, 237, 240, 244, 248, 250, 259, 270, 271, 273, 279, 311, 322, 345, 358, 377, 378], "ζ = 3/4*": [24, 50, 52, 60, 60, 76, 78, 85, 88, 100, 115, 124, 134, 138, 170, 171, 179, 181, 186, 192, 195, 200, 206, 215, 219, 220, 230, 232, 245, 252, 255, 261, 263, 267, 272, 284, 311, 325, 348, 355, 356, 396], "ζ = 3/2": [38, 38, 60, 64, 66, 83, 89, 100, 100, 103, 108, 109, 136, 147, 161, 168, 172, 178, 190, 192, 199, 200, 216, 220, 221, 225, 232, 239, 248, 251, 254, 259, 262, 267, 275, 290, 295, 330, 342, 348, 355, 402]}, "(ζ, ζ, 0)": {"ζ = 0": [0, 0, 0, 46, 54, 54, 78, 78, 90, 98, 100, 110, 111, 118, 161, 164, 164, 175, 176, 191, 200, 203, 217, 219, 224, 225, 237, 240, 244, 248, 250, 259, 270, 271, 273, 279, 311, 322, 345, 358, 377, 378], "ζ = 1/3*": [33, 55, 57, 59, 63, 77, 81, 93, 99, 105, 114, 123, 131, 146, 155, 176, 178, 187, 189, 190, 192, 196, 206, 210, 224, 229, 232, 237, 242, 252, 255, 259, 263, 268, 274, 285, 303, 327, 345, 349, 357, 401], "ζ = 1/2": [38, 38, 60, 64, 66, 83, 89, 100, 100, 103, 108, 109, 136, 147, 161, 168, 172, 178, 190, 192, 199, 200, 216, 220, 221, 225, 232, 239, 248, 251, 254, 259, 262, 267, 275, 290, 295, 330, 342, 348, 355, 402]}, "(0, 0, ζ)": {"ζ = 0": [0, 0, 0, 46, 54, 54, 78, 78, 93, 98, 98, 110, 110, 121, 161, 164, 164, 175, 175, 194, 200, 200, 219, 219, 221, 224, 228, 240, 240, 248, 248, 262, 270, 270, 279, 279, 316, 322, 358, 358, 368, 377], "ζ = 3/4*": [22, 22, 46, 58, 58, 63, 79, 79, 90, 90, 99, 126, 127, 127, 169, 169, 170, 185, 185, 189, 198, 198, 205, 220, 221, 221, 232, 232, 238, 252, 252, 264, 266, 266, 277, 277, 318, 323, 357, 357, 358, 388], "ζ = 3/2": [33, 33, 47, 62, 62, 74, 74, 89, 90, 90, 100, 143, 143, 146, 169, 169, 173, 179, 194, 195, 195, 199, 199, 214, 218, 218, 227, 227, 249, 256, 256, 263, 267, 267, 270, 270, 320, 323, 353, 356, 356, 394]}}, "density_of_states": {"bin_width_cm-1": 25, "percent_of_modes": [1, 5, 7, 10, 6, 5, 5, 12, 10, 9, 13, 3, 3, 5, 4, 2, 1]}, "mean_frequency_cm-1": 195, "mean_frequency_by_element_cm-1": {"Ca": 207, "Mg": 220, "In": 113, "S": 230}, "debye_temperature_of_the_mean_frequency_K": 373, "widest_gap_cm-1": 12, "branch_groups": [{"branches": 14, "range_cm-1": [0, 147], "kinetic_energy_percent": {"In": 66, "S": 22}}, {"branches": 24, "range_cm-1": [155, 330], "kinetic_energy_percent": {"S": 74, "In": 11}}, {"branches": 4, "range_cm-1": [342, 402], "kinetic_energy_percent": {"S": 77, "Ca": 17}}], "zero_point_energy_meV_per_atom": 36.2, "vibrational_free_energy_meV_per_atom": {"50 K": 36, "100 K": 32, "200 K": 14, "298 K": -14, "600 K": -141, "1000 K": -370}, "vibrational_entropy_J_per_K_mol_atoms": {"50 K": 3.8, "100 K": 10.6, "200 K": 22.9, "298 K": 31.6, "600 K": 48.3, "1000 K": 60.8}, "isochoric_heat_capacity_J_per_K_mol_atoms": {"50 K": 6.3, "100 K": 13.9, "200 K": 20.8, "298 K": 22.9, "600 K": 24.4, "1000 K": 24.7}, "isochoric_specific_heat_at_298_K_J_per_g_K": 0.41, "mean_on_site_force_constant_N_per_m": {"Ca": 125, "Mg": 77, "In": 119, "S": 113}, "rms_displacement_along_one_axis_at_298_K_Å": {"Ca": 0.127, "Mg": 0.132, "In": 0.12, "S": 0.115}, "rms_displacement_along_one_axis_at_0_K_Å": {"Ca": 0.054, "Mg": 0.063, "In": 0.043, "S": 0.054}, "rms_displacement_by_axis_at_298_K_Å": {"Ca": {"c": 0.13, "perpendicular to c": 0.125}, "Mg": {"c": 0.113, "perpendicular to c": 0.14}, "In": {"c": 0.127, "perpendicular to c": 0.116}, "S": {"c": 0.116, "perpendicular to c": 0.115}}}, "structure": {"cell": {"a": 7.781, "c": 18.93}, "sites": [["Ca", "3a", 0, 0, 0], ["Mg", "3a", 0, 0, 0.3747], ["In", "3a", 0, 0, 0.7592], ["In", "9b", 0.1617, 0.8383, 0.2141], ["S", "3a", 0, 0, 0.1391], ["S", "3a", 0, 0, 0.623], ["S", "9b", 0.1537, 0.8463, 0.4651], ["S", "9b", 0.1844, 0.8156, 0.9586]], "relaxed_in": "r²SCAN", "starting_structure": "a calculated one from the Alexandria database"}, "ground_state": {"method": "r²SCAN", "program": "dft", "energy_above_hull_meV_per_atom": 55, "magnetic_order": "none"}, "notes_on_the_results": {"notes": ["The zone's boundary is listed only where a wave doubles the cell. The softest mode there has 61% of its kinetic energy on In and 29% on S, and moves the atoms mostly perpendicular to c. S moves furthest.", "The remaining notes are on the crystal's structure and ground state.", "At its size, the gap in r²SCAN is typically 20 to 40% too narrow, by our tests, and can be under half the real one."]}, "run_times": {"this_property": ["r²SCAN single point, 23 runs (14 atoms, 4×4×4 k-mesh): 22 to 32 s each on 4 vCPUs (AMD EPYC), summing to 10 min.", "r²SCAN single point, 61 runs (28 atoms, 32 k-points): 14 to 25 s each on 16 vCPUs (AMD EPYC), summing to 18 min.", "r²SCAN DFPT permittivity and Born charges with their ground state (14 atoms, 4×4×4 k-mesh, further k-points of its own for the field's response): 88 s on 16 vCPUs (AMD EPYC).", "phonopy, phonon spectrum and thermal properties from given force constants (14 atoms): 3 s on 4 vCPUs (AMD EPYC).", "phonopy, phonon density of states from given force constants (14 atoms): 2 s on 4 vCPUs (AMD EPYC).", "phonopy, phonon dispersion from given force constants (14 atoms): 2 s on 4 vCPUs (AMD EPYC).", "Together these used 6.0 vCPU-hours."]}}